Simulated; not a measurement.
{"material": "A free film of wurtzite (P6₃mc) ZnO with (0001) faces, 4 layers of cations thick, in a 2×2 cell, at its crystal's own lattice, with 1 × (O²⁻ added on the polarisation's positive face and O²⁻ taken off on its negative one) in the cell", "series": ["A free film of wurtzite (P6₃mc) ZnO with (0001) faces, in a 2×2 cell, at its crystal's own lattice, with 1 × (O²⁻ added on the polarisation's positive face and O²⁻ taken off on its negative one) in the cell. What changes is the thickness.", "A free film of wurtzite (P6₃mc) ZnO with (0001) faces, 4 layers of cations thick, in a 2×2 cell, at its crystal's own lattice. What changes is what cancels the polarisation's bound charge."], "method": "Plane-wave PAW DFT in VASP 6.6.1, with static nuclei and a 600 eV cutoff, on a neutral periodic film of Zn16O16 with 14 Å of vacuum and a dipole correction. It was cut from the crystal's r²SCAN+rVV10 structure (indexed on a cell of 3.231, 3.231 and 5.200 Å at 90.0°, 90.0° and 120.0°), with a face of 6.461 × 6.461 Å at 60.0°. Energies are on a 3×3 k-mesh. Levels are on a 3×3 one with Γ, which can miss a band's edge, and so are HSE06's energies, as differences from r²SCAN+rVV10's. One-shot HSE06 is HSE06's energy and levels on r²SCAN+rVV10's orbitals, without self-consistency. There is no vibrational energy, substrate or electrode. The learned potential PET-MAD, with an electrostatic term of ours, relaxed 738 arrangements of a face on 1 cut of the crystal, with the inside held, and then 24 whole films. With its steps, r²SCAN+rVV10 relaxed 3 structures, and this is the lowest that keeps the phase. The others ended +0.03 and +0.09 eV from it. No larger cell was searched, and no other phase unless the film fell into it. Its cations were cut only as they can be in the face's smallest cell. Every atom was free, with no symmetry. The other functionals' values are single points on that structure and on its crystal's. By our own marks, a film keeps its phase if at most a twentieth of its middle layers' bonds break, as few are new, and as vectors they lie within 0.28 Å of the crystal's on average. A bond that moves by over 1.2 Å counts as broken.", "known_errors": ["We have no measured energy for this sort of ending.", "The crystals' ionisation energies in HSE06, one-shot or self-consistent, against 9 from photoemission on oxides and GaN: 7% off on average (our mark is 10%), and 3 are too large in size; the changes between them are 71% off (mark 50%), and 24 of 27 go the right way. This missed our marks.", "A search with twice the effort, from another seed, found a lower form, by over 0.02 J/m², in 3 of 34 films with an ending or moved ions that keep their phase. The largest gain was 0.09 J/m², or 8% of their mean surface energy.", "The records give the forms so found, but a film with no such start may have missed as much.", "In PBEsol, Quantum ESPRESSO's energies for each area differ from VASP's by 1.1% on average, in 82 of our bare films.", "On average over the 27 of our bare ZnO films that had both, one-shot HSE06 differs from self-consistent HSE06 by 0.4% in the energy for each area, +0.32 eV (+5.0%) in the ionisation energy and +0.09 eV (+3.4%) in the gap."], "doubts": ["Some of these results are doubtful; see the notes after them."], "thickness_at_the_crystal's_density_nm": 1.04, "r²SCAN+rVV10_phase": "Of the 48 bonds that its middle has as cut, it has broken 0, and it has made 0 new. As vectors they lie 0.17 Å from the crystal's. The coordination there is 4.0. So it keeps its phase.", "energies": {"about": "The film's energy over that of its crystal, for the area of its two faces, so it's their mean.", "surface_energy_J_per_m2": {"r²SCAN+rVV10": 1.774, "r²SCAN": 1.587, "PBEsol": 1.448, "LDA": 1.642, "one-shot HSE06": 1.485, "HSE06": 1.476, "spread_as_percent_of_the_main_value": 18}, "the_compound's_usual_phase": "wurtzite (P6₃mc)", "the_film's_energy_over_that_phase's_crystal_meV_per_cation": {"r²SCAN+rVV10": 500.3, "r²SCAN": 447.6, "PBEsol": 408.5, "LDA": 463.2, "one-shot HSE06": 419.0, "HSE06": 416.3}, "energy_of_the_change_from_the_bare_film_eV": {"for": "each pair of charges", "r²SCAN+rVV10": 1.65, "r²SCAN": 1.462, "PBEsol": 1.405, "LDA": 2.357, "one-shot HSE06": 1.453, "HSE06": 1.402, "methods_agree_on_the_sign": "yes"}}, "r²SCAN+rVV10_stress": {"about": "The film's stress beyond its crystal's, as the mean of its two faces. It's positive where a face would shrink, and x is along the cell's first axis.", "surface_stress_N_per_m": {"xx": 0.2, "yy": 0.21, "xy": 0.01}}, "r²SCAN+rVV10_polarisation": {"the_crystal's_bound_charge_by_formal_charges": "1.92 e on each face of the cell (85 μC/cm²), positive on the top", "opposite_charge_of_the_moved_ions_e": 2, "cations'_mean_shift_against_the_anions_along_x_y_and_the_normal_A": {"in_the_crystal": [0.0, 0.0, 0.624], "in_the_film's_middle": [0.0, 0.0, 0.633]}, "about_that_shift": "The film's is only rough, and can be about 0.1 Å off. It's taken from the anions that are bonded to its middle cations, so it weighs them unevenly and takes in the next layers too."}, "levels_eV": {"the_top's_vacuum_over_the_bottom's": {"r²SCAN+rVV10": -0.04, "r²SCAN": -0.04, "PBEsol": -0.12, "LDA": -0.14, "HSE06": 0.05}, "about_the_edges": "Against the vacuum beside each face. The film's own edges are its last filled and first empty levels, wherever in the film they lie. The crystal's edges are those of the bulk, placed by the mean potential at the middle layers' cations, so they leave out surface states and confinement.", "the_film's_own_edges": {"r²SCAN+rVV10": {"top": {"ionisation_energy": 5.99, "electron_affinity": 5.56}, "bottom": {"ionisation_energy": 6.04, "electron_affinity": 5.6}, "gap": 0.43}, "one-shot HSE06": {"top": {"ionisation_energy": 6.94, "electron_affinity": 5.36}, "bottom": {"ionisation_energy": 6.98, "electron_affinity": 5.4}, "gap": 1.58}, "HSE06": {"top": {"ionisation_energy": 6.68, "electron_affinity": 5.25}, "bottom": {"ionisation_energy": 6.63, "electron_affinity": 5.2}, "gap": 1.43}}, "the_crystal's_edges": {"r²SCAN+rVV10": {"top": {"ionisation_energy": 6.74, "electron_affinity": 5.55}, "bottom": {"ionisation_energy": 6.78, "electron_affinity": 5.59}, "gap": 1.18}, "one-shot HSE06": {"top": {"ionisation_energy": 7.8, "electron_affinity": 5.22}, "bottom": {"ionisation_energy": 7.84, "electron_affinity": 5.26}, "gap": 2.58}, "HSE06": {"top": {"ionisation_energy": 7.62, "electron_affinity": 5.09}, "bottom": {"ionisation_energy": 7.57, "electron_affinity": 5.05}, "gap": 2.52}}, "a_triplet's_energy_over_this_state_in_r²SCAN+rVV10": "about 2.1. "}, "r²SCAN+rVV10_structure": {"about": "Coordinations are Hoppe's effective ones, with their weighted bond lengths. An anion's charge is Bader's, with its hydrogens'. A face's anions are those down to 1.2 Å under its outer layer of cations.", "space_group_within_0.05_A": "Cm", "its_cut_leaves_two_like_faces": false, "the_crystal": {"coordination": 4.0, "bond_A": 1.969, "bader_charge_e": 1.27, "anions": ["8 O on 4 cations at 1.97 Å, -1.27 e"]}, "layers_of_cations_from_the_top": {"coordination": [3.7, 4.0, 4.0, 3.2], "bond_A": [1.988, 1.978, 1.971, 1.899], "bader_charge_e": [1.24, 1.26, 1.26, 1.21]}, "spacings_between_them_A": [2.604, 2.6, 2.608], "their_changes_from_the_crystal's_percent": [0.2, 0.0, 0.3], "each_face's_anions_and_any_foreign_ones_inside": {"top": ["1 O on 3 cations at 1.98 Å, -1.18 e", "4 O on 4 cations at 1.99 Å, -1.26 e"], "bottom": ["3 O on 3 cations at 1.87 Å, -1.20 e"]}, "cell_A": [[6.461, 0.0, 0.0], [3.231, 5.596, 0.0], [0.0, 0.0, 23.6]], "fractional_positions": {"O": "0.5038 0.9980 0.7039; 0.1710 0.6644 0.6420; 0.6731 0.6603 0.6207; 0.6731 0.1662 0.6206; 0.1683 0.1657 0.6202; 0.8505 0.8245 0.5161; 0.3310 0.3451 0.5158; 0.3310 0.8235 0.5158; 0.8366 0.3315 0.5129; 0.1763 0.1617 0.4067; 0.6711 0.1598 0.4052; 0.6712 0.6686 0.4052; 0.1681 0.6657 0.4015; 0.8443 0.3275 0.3001; 0.3376 0.3249 0.2961; 0.3379 0.8370 0.2961", "Zn": "0.8043 0.8477 0.6595; 0.3543 0.2979 0.6594; 0.3543 0.8475 0.6594; 0.8387 0.3304 0.6311; 0.1710 0.6643 0.5547; 0.6680 0.6691 0.5380; 0.6679 0.1624 0.5380; 0.1757 0.1619 0.5375; 0.8446 0.8275 0.4330; 0.3327 0.3360 0.4324; 0.3328 0.8308 0.4324; 0.8428 0.3283 0.4298; 0.6462 0.2109 0.3232; 0.6464 0.6423 0.3232; 0.1744 0.1626 0.3197; 0.2229 0.6384 0.3195"}}, "notes_on_the_results": {"doubts": ["Its polar shift is only rough, and can be off by up to 40% of the crystal's. It's taken from its middle cations' bonded anions alone, as the film is too thin or too rearranged for their whole cages.", "The bare film leaves this phase, so the energy of the change from it includes that, and is only rough. "]}, "run_times": ["a crystal's r²SCAN+rVV10 relaxation in VASP, with steps from PET-MAD, 4 runs (2 to 4 atoms): 198 to 322 s each on 8 vCPUs (AMD EPYC).", "a search of the faces with the learned potential PET-MAD, 5 runs (8 to 32 atoms): 57 to 230 s each on 16 vCPUs (AMD EPYC, Intel Xeon).", "a film's r²SCAN+rVV10 relaxation in VASP, with steps from PET-MAD, 3 runs (32 atoms): 1,175 to 2,243 s each on 16 vCPUs (AMD EPYC, Intel Xeon).", "relaxations with the learned potential PET-MAD, 2 runs (8 to 32 atoms): 24 to 25 s each on 8 vCPUs (AMD EPYC).", "a film's single points in VASP, in r²SCAN+rVV10, r²SCAN, PBEsol and the LDA, with Bader's charges by critic2 (32 atoms): 2,494 s on 16 vCPUs (AMD EPYC).", "a film's r²SCAN+rVV10 single point in VASP, as a triplet (32 atoms): 836 s on 16 vCPUs (Intel Xeon).", "a film's one-shot HSE06 single point in VASP, after one in r²SCAN+rVV10 (32 atoms): 1,964 s on 16 vCPUs (Intel Xeon).", "a film's HSE06 single point in VASP, after one in r²SCAN+rVV10 (32 atoms): 3,748 s on 32 vCPUs (Intel Xeon).", "a crystal's single points in VASP, in r²SCAN+rVV10, r²SCAN, PBEsol and the LDA, with Bader's charges by critic2 (16 atoms): 358 s on 16 vCPUs (Intel Xeon).", "a crystal's one-shot HSE06 single point in VASP, after one in r²SCAN+rVV10 (16 atoms): 521 s on 16 vCPUs (AMD EPYC).", "a crystal's HSE06 single point in VASP, after one in r²SCAN+rVV10, 3 runs (4 to 16 atoms): 1,230 to 3,818 s each on 32 vCPUs (AMD EPYC, Intel Xeon).", "a crystal's single points in VASP, in r²SCAN+rVV10, r²SCAN, PBEsol and the LDA, with Bader's charges by critic2, 2 runs (4 atoms): 164 to 258 s each on 8 vCPUs (AMD EPYC).", "a crystal's one-shot HSE06 single point in VASP, after one in r²SCAN+rVV10, 2 runs (4 atoms): 316 to 370 s each on 8 vCPUs (AMD EPYC).", "a film's r²SCAN+rVV10 relaxation in VASP, with steps from PET-MAD, 4 runs (8 atoms): 249 to 1,974 s each on 8 vCPUs (AMD EPYC, Intel Xeon).", "a film's single points in VASP, in r²SCAN+rVV10, r²SCAN, PBEsol and the LDA, with Bader's charges by critic2 (8 atoms): 259 s on 8 vCPUs (Intel Xeon).", "a film's one-shot HSE06 single point in VASP, after one in r²SCAN+rVV10 (8 atoms): 204 s on 8 vCPUs (Intel Xeon).", "a film's HSE06 single point in VASP, after one in r²SCAN+rVV10 (8 atoms): 1,119 s on 16 vCPUs (AMD EPYC).", "a crystal's r²SCAN+rVV10 relaxation in VASP, with steps from PET-MAD (8 atoms): 727 s on 16 vCPUs (AMD EPYC)."]}